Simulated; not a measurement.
{"formula": "V2O5", "space_group": "Pbam", "property": "band gap", "method": {"name": "HSE06, without phonons or spin–orbit coupling, but for the values that name the coupling", "program": "dft", "known_error": "In our tests on 25 oxides of early transition metals to which it gave 2 to 4 eV, HSE06 missed the measured gap, mostly an edge of absorption, by 0.4 eV on average, and was usually too wide."}, "notes": ["Coordinates of k are in the reciprocal axes of the conventional cell."], "caution": "The crystal's structure or ground state is in some doubt; see the notes after the results.", "structure": {"cell": {"a": 4.874, "b": 12.17, "c": 3.222}, "sites": [["V", "4g", 0.1266, 0.1363, 0], ["O", "2a", 0, 0, 0], ["O", "4g", 0.1522, 0.7922, 0], ["O", "4h", 0.2153, 0.6284, 0.5]], "relaxed_in": "r²SCAN", "starting_structure": "a calculated one from the Alexandria database"}, "values": {"band_gap_eV": 2.64, "gap_type": "indirect", "valence_top_at": "zone-boundary point k = (0, 0, 0.5)", "conduction_bottom_at": "Γ", "least_direct_gap_eV": 2.71, "least_direct_gap_at": "Γ", "band_gap_with_spin_orbit_eV": 2.64}, "measured": ["Measured on V2O5 (Pmmn): band gap 2.34 eV.", "Measured on V2O5 (Pmmn): band gap 2.2 eV (indirect).", "Measured on V2O5 (Pmmn): optical gap 2.31 eV (powder, diffuse reflectance).", "Measured on V2O5 (Pmmn): smallest direct gap 2.3 eV (powder, diffuse reflectance)."], "ground_state": {"method": "r²SCAN", "program": "dft", "energy_above_hull_meV_per_atom": 62, "band_gap_eV": 1.66, "magnetic_order": "none"}, "notes_on_the_results": {"notes": ["Spin–orbit coupling doesn't change the gap in r²SCAN on this structure, and so is taken not to change HSE06's.", "The remaining notes are on the crystal's structure and ground state.", "The crystal lies 62 meV per atom above another structure of this formula, one from our own calculations in space group P4/n.", "Another structure of this formula, a measured one (COD 2020756) in space group Pmmn, lies 50 meV per atom below the crystal."]}, "run_times": {"this_property": ["HSE06 single point (14 atoms, 64 k-points): 15 s on 16 vCPUs (AMD EPYC).", "r²SCAN+SOC single point with band energies (14 atoms, 48 k-points, with a search for the band edges over many further k-points): 13 s on 16 vCPUs (AMD EPYC).", "Together these used 7.5 vCPU-minutes.", "Of these, the runs added for a study of the band edges with spin–orbit coupling (methods run: r²SCAN+SOC) used 3.5 vCPU-minutes.", "A calculation may also rest on runs that weren't added for it."]}}